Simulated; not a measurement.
{"formula": "HfPd5Al", "space_group": "P4/mmm", "property": "electric field gradients and quadrupole couplings", "method": {"name": "r²SCAN", "program": "our DFT code", "known_error": "In our tests on 74 crystals, 83 quadrupole couplings of various elements lay typically 10% from the measured ones, and within 25% four times in five, though small ones can be far off."}, "notes": ["The gradients are for atoms at rest. Vzz is the tensor's principal value of largest size. A coupling is the size of eQVzz/h, for the isotope's tabulated quadrupole moment Q (Stone, IAEA, INDC(NDS)-0833, 2021). A site's number counts its element's sites in the structure's order.", "Spin–orbit coupling is left out, which can move the gradients at and beside Hf. In our tests it moved some heavy elements' by next to nothing, and Bi's in Bi₂Se₃ by over half."], "caution": "Some of these results are doubtful; see the notes after them.", "values": {"sites": {"Hf": {"Vzz_1e21_V_per_m2": -4.58, "asymmetry": 0.0, "isotope": "177Hf", "quadrupole_coupling_size_MHz": 374, "highest_NQR_line_MHz": 80.1}, "Pd1": {"Vzz_1e21_V_per_m2": -11.9, "asymmetry": 0.0, "isotope": "105Pd", "quadrupole_coupling_size_MHz": 190, "highest_NQR_line_MHz": 57.1}, "Pd2": {"Vzz_1e21_V_per_m2": -5.77, "asymmetry": 0.0, "isotope": "105Pd", "quadrupole_coupling_size_MHz": 92.0, "highest_NQR_line_MHz": 27.6}, "Al": {"Vzz_1e21_V_per_m2": -0.3, "asymmetry": 0.0, "Vzz_axis": "along c", "isotope": "27Al", "quadrupole_coupling_size_MHz": 1.06, "highest_NQR_line_MHz": 0.319}}}, "structure": {"cell": {"a": 4.013, "c": 6.911}, "sites": [["Hf", "1a", 0, 0, 0], ["Pd", "1c", 0.5, 0.5, 0], ["Pd", "4i", 0, 0.5, 0.2839], ["Al", "1d", 0.5, 0.5, 0.5]], "relaxed_in": "r²SCAN", "starting_structure": "a calculated one from the Alexandria database"}, "ground_state": {"method": "r²SCAN", "program": "our DFT code", "energy_above_hull_meV_per_atom": 43, "magnetic_order": "none"}, "notes_on_the_results": {"notes": ["By Löwdin's projections, Al's p orbital along the axis of Vzz holds 0.80 electrons, and the two across it 0.75 each on average. These counts move charge from anions to cations, so they compare only between sites with like neighbours, and to about 0.03 electron. In our tests an imbalance of under 0.2 electron followed the gradient poorly.", "The gradient at Pd1 and Pd2 is what is left of large parts that cancel. In our repeats of gradients over 0.3 × 10²¹ V/m² that passed our other checks, our DFT code's and VASP's sizes differed by over a quarter at 3 of 36 sites of Pd and 12 of 55 of Pt.", "At Hf, Pd1 and Pd2, a coarser mesh of k-points may change the gradient by up to a quarter, or by 0.04 × 10²¹ V/m² where it is small."]}, "run_times": {"this_property": ["Our DFT code, r²SCAN single point with electric field gradients (7 atoms, 3,584 k-points): 12 s on 16 vCPUs (AMD EPYC).", "Our DFT code, r²SCAN single point with electric field gradients (7 atoms, 1,690 k-points): 24 s on 4 vCPUs (AMD EPYC).", "Our DFT code, r²SCAN single point (7 atoms, 720 k-points): 19 s on 4 vCPUs (AMD EPYC).", "Together these used 6.1 vCPU-minutes."]}}